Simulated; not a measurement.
{"material": "amorphous Si₅₀Sr₃₀Ti₂₀ oxide", "family": "silicate glasses and oxynitrides", "design": {"base": "Si", "second": "Sr", "second_percent": 30, "third": "Ti", "third_percent": 20, "fourth": null, "fourth_percent": 0, "nitrogen": 0}, "nominal_atomic_percent": {"O": 62.96, "Si": 18.52, "Sr": 11.11, "Ti": 7.41}, "method": "One cell of this glass, which learned potentials quenched from the melt and DFT then relaxed. One cell's values scatter about the glass's. Springs kept the hot anions from pairing. So fast a quench leaves more disorder than a real glass has, and the composition may really crystallise or unmix. VASP then calculated the cells in r²SCAN+rVV10 at one k-point, without spin. A cell counts as relaxed if no force is over 0.15 eV/Å. A learned potential proposes how the ions follow a strain or a field, and directions in which it slides are pinned. That can leave one cell's modulus a fifth too high. The moduli are Voigt's averages, an upper bound. Neighbours are counted within 1.32 times the cation's usual distance to its three nearest anions, and their means are over the cations. The mean bond length averages each kind of bond's median. The formation energy is from the elements' crystals and molecules, whose runs had their own cutoff and k-meshes, with no correction. The electrons' responses are plain r²SCAN's. The spectrum is of independent electrons on a finer mesh, with the empty bands raised by HSE06's shift. Tauc's line is fitted where α is 30,000 to 200,000 per cm, and no gap is given where it ends well below the cells' lowest transitions. The index is at 633 nm, from ε∞ in a finite field, with that spectrum's dispersion.", "check_against_measurements": {"summary": "Against measurements on dense films and bulk glasses of oxides and oxynitrides, this method's mean error, and its root-mean-square error in a change, were: density 1% low and 5% (45 cases); Young's modulus 18% low and 21% (29 cases); index 1% high and 3% (34 cases); dielectric constant κ 3% low and 37% (76 cases); Tauc gap 13% low and 23% (31 cases, and 1 with no value). Over amorphous materials of all sorts, they were 1% high and 2% for 50 bond lengths, and 1% high and 13% for 53 coordination numbers. No formation energy or thermal conductivity was compared.", "properties": {"density": {"bar": "met", "least_change_taken_as_resolved": "12%"}, "Young's modulus": {"bar": "missed, with an error in a change of 21% (23% among films), against a bar of 11% and 64% for predicting no change", "least_change_taken_as_resolved": "26%"}, "refractive index": {"bar": "missed, with an error in a change of 4.1% among films, against a bar of 3.5% and 19% for predicting no change", "least_change_taken_as_resolved": "7%"}, "dielectric constant κ": {"bar": "missed, with an error in a change of 37% (45% among films), against a bar of 15% and 90% for predicting no change", "least_change_taken_as_resolved": "45%"}, "Tauc gap": {"bar": "missed, with an error in a change of 23%, against a bar of 9% and 39% for predicting no change", "least_change_taken_as_resolved": "26%"}, "mean bond length": {"bar": "missed, with an error in a change of 2.7% among films, against a bar of 2% and 22% for predicting no change", "least_change_taken_as_resolved": "4%"}, "mean coordination number": {"bar": "missed, with an error in a change of 13% (15% among films), against a bar of 10% and 69% for predicting no change", "least_change_taken_as_resolved": "17%"}}}, "atoms_in_the_cell": {"O": 61, "Si": 18, "Sr": 11, "Ti": 7}, "density_g_per_cm3": 3.079, "youngs_modulus_gpa": 53.252, "mean_coordination": 4.972, "mean_bond_length_angstrom": 2.074, "formation_energy_ev_per_atom": -3.159, "static_dielectric_constant": 7.918, "refractive_index": 1.659, "tauc_gap_ev": 4.757, "bulk_modulus_gpa": 39.056, "shear_modulus_gpa": 20.92, "electronic_dielectric_constant": 2.689, "hse06_gap_between_levels_at_gamma_ev": 4.345, "failures": [], "structure_from_the_learned_potential": {"cubic_cell_side_angstrom": 11.46, "positions_angstrom": {"O": [[1.165, 1.182, 6.195], [8.039, 11.445, 4.639], [4.92, 1.825, 9.729], [0.709, 7.955, 10.175], [2.206, 10.61, 9.123], [7.539, 9.06, 2.617], [3.639, 4.071, 8.974], [5.026, 9.447, 5.27], [10.797, 5.25, 7.333], [6.669, 11.361, 1.464], [8.318, 1.167, 6.938], [9.235, 11.014, 2.388], [4.057, 0.379, 4.565], [5.948, 3.467, 1.879], [9.059, 0.323, 9.333], [1.483, 1.127, 0.297], [7.848, 5.406, 2.912], [4.182, 0.646, 0.574], [4.236, 8.624, 2.351], [9.911, 4.286, 1.714], [3.543, 10.876, 6.971], [10.897, 5.515, 3.845], [0.283, 7.135, 5.529], [1.52, 5.019, 2.108], [6.065, 0.027, 6.324], [3.158, 3.065, 11.313], [3.352, 6.862, 0.465], [3.672, 5.412, 6.749], [5.011, 6.904, 9.481], [4.628, 9.415, 8.727], [9.937, 9.209, 9.874], [6.561, 11.076, 10.012], [11.055, 8.302, 7.788], [0.808, 10.027, 5.672], [0.281, 3.215, 3.6], [5.007, 8.918, 11.263], [3.338, 7.072, 4.714], [4.424, 4.667, 4.289], [5.976, 4.249, 7.625], [7.06, 2.101, 11.327], [2.474, 8.413, 7.555], [8.736, 6.806, 5.82], [10.679, 0.262, 4.546], [6.209, 7.256, 4.088], [9.155, 2.022, 3.303], [5.833, 6.898, 1.313], [10.63, 11.383, 7.197], [9.024, 4.172, 9.04], [5.535, 4.166, 10.813], [6.706, 2.281, 5.018], [8.693, 6.88, 1.178], [7.809, 4.629, 0.277], [8.384, 9.916, 0.193], [8.344, 10.026, 7.686], [9.902, 6.561, 9.432], [1.888, 4.857, 4.801], [7.045, 8.494, 9.533], [3.812, 2.763, 6.736], [3.075, 2.26, 2.288], [9.302, 4.171, 5.199], [0.22, 4.568, 9.765]], "Si": [[0.135, 0.025, 5.884], [7.928, 10.337, 1.655], [7.235, 0.983, 5.713], [4.383, 4.075, 7.436], [8.687, 5.293, 1.501], [3.361, 5.498, 5.145], [6.616, 3.543, 0.467], [4.612, 10.974, 5.751], [5.411, 8.421, 9.734], [10.795, 7.936, 9.358], [9.138, 11.421, 7.763], [10.391, 5.016, 8.901], [4.498, 7.848, 0.916], [0.857, 4.798, 3.522], [3.163, 9.775, 8.149], [2.912, 1.638, 0.821], [4.335, 3.241, 10.189], [9.33, 0.483, 3.708]], "Sr": [[2.475, 1.427, 8.206], [7.622, 8.954, 5.647], [5.469, 1.423, 2.988], [3.906, 4.828, 1.845], [6.846, 4.734, 5.134], [2.544, 6.464, 9.579], [0.431, 3.557, 0.436], [0.567, 10.381, 10.805], [7.446, 2.427, 8.849], [2.54, 2.292, 4.657], [7.285, 5.941, 9.484]], "Ti": [[9.936, 3.678, 3.619], [8.217, 9.963, 9.818], [10.241, 5.914, 5.719], [4.633, 8.144, 4.056], [5.887, 0.593, 11.245], [0.856, 8.427, 6.537], [7.245, 7.235, 2.376]]}}, "structure_relaxed_by_dft": {"cubic_cell_side_angstrom": 11.446, "positions_angstrom": {"O": [[1.144, 1.165, 6.197], [8.033, 11.433, 4.629], [4.936, 1.816, 9.736], [0.731, 7.924, 10.143], [2.231, 10.598, 9.137], [7.513, 9.071, 2.656], [3.647, 4.046, 8.961], [4.994, 9.436, 5.233], [10.774, 5.229, 7.335], [6.649, 11.349, 1.46], [8.278, 1.165, 6.93], [9.213, 11.027, 2.353], [4.023, 0.377, 4.523], [5.956, 3.494, 1.89], [9.038, 0.33, 9.312], [1.485, 1.139, 0.325], [7.872, 5.406, 2.924], [4.189, 0.667, 0.608], [4.185, 8.56, 2.309], [9.923, 4.293, 1.712], [3.512, 10.866, 6.941], [10.865, 5.531, 3.849], [0.32, 7.088, 5.537], [1.509, 5.013, 2.123], [6.036, 0.024, 6.29], [3.17, 3.073, 11.308], [3.389, 6.766, 0.425], [3.659, 5.394, 6.756], [5.001, 6.888, 9.408], [4.648, 9.413, 8.671], [9.968, 9.25, 9.881], [6.577, 11.062, 10.001], [11.038, 8.316, 7.768], [0.802, 9.997, 5.629], [0.253, 3.22, 3.621], [4.954, 8.889, 11.207], [3.316, 7.066, 4.719], [4.417, 4.664, 4.297], [5.979, 4.231, 7.606], [7.071, 2.104, 11.336], [2.471, 8.401, 7.551], [8.722, 6.82, 5.82], [10.681, 0.263, 4.489], [6.169, 7.231, 4.063], [9.123, 2.041, 3.303], [5.883, 6.907, 1.27], [10.567, 11.329, 7.126], [9.027, 4.175, 9.075], [5.557, 4.164, 10.79], [6.689, 2.288, 4.996], [8.719, 6.902, 1.211], [7.814, 4.653, 0.287], [8.331, 9.832, 0.204], [8.296, 10.004, 7.685], [9.889, 6.581, 9.417], [1.871, 4.847, 4.817], [7.041, 8.47, 9.531], [3.805, 2.737, 6.726], [3.081, 2.301, 2.3], [9.282, 4.18, 5.222], [0.253, 4.601, 9.761]], "Si": [[0.121, 0.008, 5.849], [7.903, 10.324, 1.652], [7.212, 0.985, 5.694], [4.383, 4.052, 7.424], [8.706, 5.304, 1.506], [3.345, 5.489, 5.152], [6.631, 3.555, 0.476], [4.578, 10.964, 5.717], [5.403, 8.405, 9.683], [10.789, 7.957, 9.346], [9.102, 11.397, 7.745], [10.389, 5.029, 8.916], [4.506, 7.792, 0.879], [0.84, 4.801, 3.536], [3.166, 9.767, 8.131], [2.916, 1.658, 0.84], [4.348, 3.238, 10.183], [9.314, 0.495, 3.684]], "Sr": [[2.439, 1.424, 8.203], [7.567, 8.943, 5.645], [5.459, 1.443, 2.976], [3.889, 4.797, 1.86], [6.828, 4.73, 5.129], [2.536, 6.408, 9.532], [0.428, 3.555, 0.442], [0.705, 10.274, 10.927], [7.455, 2.425, 8.854], [2.506, 2.284, 4.656], [7.279, 5.94, 9.475]], "Ti": [[9.895, 3.694, 3.631], [8.209, 9.947, 9.814], [10.222, 5.911, 5.73], [4.601, 8.124, 4.025], [5.887, 0.605, 11.225], [0.862, 8.411, 6.525], [7.263, 7.246, 2.383]]}}, "run_times": ["melt and quench on the learned potential PET-MAD-S 1.6 (with VASP's single points, to correct its pressure), 6 runs (97 to 103 atoms): 8,134 to 9,674 s each on 4 vCPUs (AMD EPYC).", "r²SCAN+rVV10 relaxation in VASP, 6 runs (97 to 103 atoms): 535 to 1,975 s each on 16 vCPUs (AMD EPYC, Intel Xeon).", "r²SCAN response to a field in VASP, 4 runs (97 to 103 atoms): 1,597 to 2,746 s each on 16 vCPUs (AMD EPYC, Intel Xeon).", "r²SCAN+rVV10 force constants in VASP, 4 runs (97 to 103 atoms): 489 to 1,043 s each on 16 vCPUs (AMD EPYC, Intel Xeon).", "r²SCAN+rVV10 elastic constants in VASP, 6 runs (97 to 103 atoms): 925 to 1,516 s each on 16 vCPUs (AMD EPYC, Intel Xeon).", "HSE06 levels in VASP, 4 runs (97 to 103 atoms): 224 to 294 s each on 16 vCPUs (AMD EPYC, Intel Xeon).", "r²SCAN optical spectrum in VASP, 4 runs (97 to 103 atoms): 588 to 832 s each on 16 vCPUs (AMD EPYC)."]}